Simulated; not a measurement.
{"material": "Im-3m Cr(110) on Pm-3m FeNi₃(110)", "family": "joints between two conductors", "design": {"substrate": "FeNi3", "film": "Cr", "fit": 1}, "method": "One abrupt interface between two stoichiometric slabs in vacuum, at 0 K, with the film strained to the substrate. Indices are on the axes of each space group's standard setting. Each crystal was relaxed beforehand in r²SCAN+rVV10 in VASP. The learned potential PET-MAD ranked its faces and endings, and with D3 chose the arrangement, and but for magnetic metals and some other magnets set the film's thinning and inner displacements and each slab's far face, which DFT holds as they are. r²SCAN+rVV10 in our DFT code (PAW, 480 eV, dipole correction) relaxed up to 6 Å on each side of the interface, and the same atoms of each slab alone, for up to three pairs of endings. The values are those of the pair with the highest work of separation less the cost of its two cuts, which is the potential's less what the bare slabs gain in DFT.", "check_against_measurements": {"summary": "The works were compared with published values for 30 pairs. The 6 pairs of solid elements, whose values rest on estimated surface energies, were 0.27 J/m² off (root mean square), but the 24 of a metal on a carbide, nitride or boride, mostly measured as liquid drops and then raised by 28% (the median by which the solid metals' calculated surface energies exceed their liquids' measured surface tensions), were 1.3 J/m² too high on average, and their differences hardly beat predicting none (1.15 against 1.26 J/m²). The work functions of 41 faces, nearly all of elements, were 0.31 eV off, and 0.11 eV too low on average. Works between other compounds, and the distance, are unchecked. About a fifth of the library was added after this comparison: most of its magnets, ordered alloys and semimetals, every crystal of over 24 atoms, and those with Pr, Nd or a noble gas.", "properties": {"work of separation": {"bar": "missed, with an error in a change of 1.18 J/m², against a bar of 0.45 and 1.44 for predicting no change", "least_change_taken_as_resolved": "1.45 J/m²"}, "contact potential": {"bar": "missed, with an error in a change of 0.41 eV, against a bar of 0.30 and 0.82 for predicting no change", "least_change_taken_as_resolved": "0.45 eV"}}}, "warnings": ["r²SCAN makes chromium's moments several times too large, and its real order is a spin-density wave, so these values needn't be real chromium's.", "Only one relative direction of the two magnets' spins was tried.", "Chromium's calculated lattice constant is 2.3% over the measured one, so the strains aren't real chromium's.", "Nothing tests how far the two crystals would react in time, or whether this interface could be grown. Other faces, endings or oxygen contents can give very different values."], "substrate": {"formula": "FeNi3", "space_group": "Pm-3m", "lattice_lengths_A": [3.505, 3.505, 3.505], "face": "(110)", "cells_in_the_ending": 1, "outer_planes_before_relaxing": "Ni₂, FeNi at 1.2 Å, Ni₂ at 2.5 Å", "on_the_relaxed_bare_face": "each element's outermost atom lies at a depth of 0.0 Å for Ni and 1.1 Å for Fe", "bare_work_function_eV": 4.44}, "film": {"formula": "Cr", "space_group": "Im-3m", "lattice_lengths_A": [2.951, 2.951, 2.951], "face": "(110)", "cells_in_the_ending": 1, "outer_planes_before_relaxing": "Cr₂, Cr₂ at 2.1 Å", "space_group_note": "The group is that without the spins. The cell was relaxed in a magnetic order of lower symmetry.", "note": "The lattice lengths are the unstrained crystal's, and the bare levels the strained film's.", "bare_work_function_eV": 5.02}, "fit": "3 cells of Cr(110) on 2 of FeNi₃(110), with [1-11] along [1-10], in 34.7 Å² and 76 atoms; the film is strained by −3.0% and −3.0% in the plane and +3.3% along its normal", "values": {"work_of_separation_J_per_m2": 4.53, "shortest_distance_across_A": 2.37, "contact_potential_eV": 0.59}, "standard_errors": {}, "definitions": {"work_of_separation_J_per_m2": "The energy to part the interface into two relaxed slabs, with the film still strained.", "shortest_distance_across_A": "The shortest distance between an atom of the substrate and one of the film.", "contact_potential_eV": "The film's work function less the substrate's, on the bare faces that join."}, "search": ["the learned potential PET-MAD, with D3's dispersion, relaxed 32 placings of 2 pairs of endings, and has a work of separation of 5.57 J/m² for this one", "FeNi₃ ends, before relaxing and in one cell of its face, in Ni₂, FeNi at 1.2 Å, Ni₂ at 2.5 Å", "Cr ends, before relaxing and in one cell of its face, in Cr₂, Cr₂ at 2.1 Å", "the potential has no spin, and was given Cr in place of Fe and V in place of Cr", "in the search, ferromagnetic FeNi₃ kept its bulk's structure throughout", "in the search, magnetic Cr kept its bulk's structure throughout"], "other_endings": ["in the same DFT with FeNi₃ ending in FeNi, Ni₂ at 1.2 Å, FeNi at 2.5 Å, which ranks 0.43 J/m² behind: contact potential +0.89 eV and work of separation 4.09 J/m², with a bare work function of 4.13 eV for FeNi₃ and Cr–Ni nearest across (its joined cell's furthest atom, of Cr, moved 0.31 Å)"], "bonding": "shortest distance across 2.37 Å (Cr–Ni, the film's atom first); contacts within 1.17 times their covalent radii and 0.7 Å of both atoms' shortest: Cr–Ni 40.3 per nm² at 2.37–3.02 Å", "magnetism": ["bulk Cr is antiferromagnetic, with 2.7 µB on Cr, which came lowest from 3 collinear starts in VASP's r²SCAN before it was relaxed, by 293 meV for each magnetic atom; longer and non-collinear orders weren't tried, and the real crystal's may differ", "in our DFT code's spheres, which differ from VASP's, its magnetic atoms nearest the interface have 2.2 to 2.6 µB on Cr, against 2.8 µB on Cr at the bare face; inside the slab they have 2.3 µB on Cr", "Cr's cells are counted as magnetic ones, and its slab's moments needn't cancel", "with spins started as in the bulk, the joined cell has 52.5 µB, and its parts 54.0"], "moments_of_the_structures_atoms_bohr_magnetons": [3.39, 0.87, 0.82, 0.82, 3.18, 0.82, 0.81, 0.81, 3.19, 0.82, 0.81, 0.81, 3.17, 0.81, 0.77, 0.77, 3.18, 0.78, 0.55, 0.54, 3.39, 0.87, 0.82, 0.82, 3.18, 0.81, 0.81, 0.81, 3.19, 0.82, 0.82, 0.82, 3.17, 0.81, 0.77, 0.78, 3.16, 0.77, 0.48, 0.5, 2.82, -2.83, 2.38, -2.38, 2.3, -2.29, 2.24, -2.24, 2.3, -2.22, 2.52, -2.52, 2.82, -2.83, 2.38, -2.38, 2.29, -2.29, 2.23, -2.23, 2.21, -2.21, 2.16, -2.17, 2.82, -2.83, 2.38, -2.38, 2.29, -2.3, 2.24, -2.24, 2.2, -2.28, 2.56, -2.53], "structure": {"cell_A": [[0.0, 4.956, 0.0], [-7.009, 0.0, 0.0], [0.0, 0.0, 38.4]], "symbols": "Fe Ni Ni Ni Fe Ni Ni Ni Fe Ni Ni Ni Fe Ni Ni Ni Fe Ni Ni Ni Fe Ni Ni Ni Fe Ni Ni Ni Fe Ni Ni Ni Fe Ni Ni Ni Fe Ni Ni Ni Cr Cr Cr Cr Cr Cr Cr Cr Cr Cr Cr Cr Cr Cr Cr Cr Cr Cr Cr Cr Cr Cr Cr Cr Cr Cr Cr Cr Cr Cr Cr Cr Cr Cr Cr Cr", "substrate_atoms": 40, "positions_from_the_learned_potential_A": [[-3.5, 2.48, 7.24], [-3.5, 4.96, 7.24], [-1.75, 3.72, 8.48], [-1.75, 1.24, 8.48], [-3.5, 0.0, 9.72], [-3.5, 2.48, 9.72], [-1.75, 1.24, 10.96], [-1.75, 3.72, 10.96], [-3.5, 2.48, 12.2], [-3.5, 0.0, 12.2], [-1.75, 3.72, 13.44], [-1.75, 1.24, 13.44], [-3.5, 0.0, 14.68], [-3.5, 2.48, 14.68], [-1.75, 1.24, 15.92], [-1.75, 3.72, 15.92], [-3.5, 2.48, 17.16], [-3.5, 0.0, 17.16], [-1.75, 3.72, 18.39], [-1.75, 1.24, 18.39], [0.0, 2.48, 7.24], [0.0, 4.96, 7.24], [-5.26, 3.72, 8.48], [-5.26, 1.24, 8.48], [0.0, 0.0, 9.72], [0.0, 2.48, 9.72], [-5.26, 1.24, 10.96], [-5.26, 3.72, 10.96], [0.0, 2.48, 12.2], [0.0, 0.0, 12.2], [-5.26, 3.72, 13.44], [-5.26, 1.24, 13.44], [0.0, 0.0, 14.68], [0.0, 2.48, 14.68], [-5.26, 1.24, 15.92], [-5.26, 3.72, 15.92], [0.0, 2.48, 17.16], [0.0, 0.0, 17.16], [-5.26, 3.72, 18.39], [-5.26, 1.24, 18.39], [-5.23, 4.89, 31.16], [-0.55, 4.07, 31.16], [-6.39, 3.24, 29.0], [-6.39, 0.76, 29.0], [-5.23, 4.89, 26.84], [-0.55, 4.07, 26.84], [-6.39, 3.24, 24.69], [-6.39, 0.76, 24.69], [-5.23, 4.89, 22.53], [-0.55, 4.07, 22.53], [-6.39, 3.24, 20.38], [-6.39, 0.76, 20.38], [-0.55, 1.59, 31.16], [-2.89, 0.76, 31.16], [-1.72, 4.89, 29.0], [-1.72, 2.41, 29.0], [-0.55, 1.59, 26.84], [-2.89, 0.76, 26.84], [-1.72, 4.89, 24.69], [-1.72, 2.41, 24.69], [-0.55, 1.59, 22.53], [-2.89, 0.76, 22.53], [-1.72, 4.89, 20.38], [-1.72, 2.41, 20.38], [-2.89, 3.24, 31.16], [-5.23, 2.41, 31.16], [-4.06, 1.59, 29.0], [-4.06, 4.07, 29.0], [-2.89, 3.24, 26.84], [-5.23, 2.41, 26.84], [-4.06, 1.59, 24.69], [-4.06, 4.07, 24.69], [-2.89, 3.24, 22.53], [-5.23, 2.41, 22.53], [-4.06, 1.59, 20.38], [-4.06, 4.07, 20.38]], "relaxed_positions_A": [[-3.5, 2.48, 7.24], [-3.5, 4.96, 7.24], [-1.75, 3.72, 8.48], [-1.75, 1.24, 8.48], [-3.5, 0.0, 9.72], [-3.5, 2.48, 9.72], [-1.75, 1.24, 10.96], [-1.75, 3.72, 10.96], [-3.5, 2.48, 12.2], [-3.5, 0.0, 12.2], [-1.75, 3.72, 13.44], [-1.75, 1.24, 13.44], [-3.5, 0.0, 14.72], [-3.5, 2.48, 14.69], [-1.76, 1.25, 15.92], [-1.76, 3.72, 15.92], [-3.49, 2.5, 17.26], [-3.49, 0.02, 17.2], [-1.75, 3.71, 18.41], [-1.74, 1.21, 18.42], [0.0, 2.48, 7.24], [0.0, 4.96, 7.24], [-5.26, 3.72, 8.48], [-5.26, 1.24, 8.48], [0.0, 0.0, 9.72], [0.0, 2.48, 9.72], [-5.26, 1.24, 10.96], [-5.26, 3.72, 10.96], [0.0, 2.48, 12.2], [0.0, 0.0, 12.2], [-5.26, 3.72, 13.44], [-5.26, 1.24, 13.44], [-0.01, 0.0, 14.72], [-0.0, 2.48, 14.69], [-5.26, 1.25, 15.9], [-5.25, 3.72, 15.91], [-0.02, 2.48, 17.24], [-0.02, -0.0, 17.17], [-5.29, 3.78, 18.31], [-5.26, 1.26, 18.31], [-5.22, 4.89, 31.0], [-0.55, 4.06, 31.0], [-6.39, 3.24, 28.84], [-6.39, 0.76, 28.84], [-5.22, 4.89, 26.69], [-0.55, 4.06, 26.69], [-6.38, 3.24, 24.58], [-6.38, 0.76, 24.58], [-5.22, 4.88, 22.42], [-0.54, 4.06, 22.5], [-6.45, 3.15, 20.28], [-6.46, 0.67, 20.27], [-0.55, 1.58, 31.0], [-2.89, 0.76, 31.0], [-1.72, 4.89, 28.84], [-1.72, 2.41, 28.84], [-0.55, 1.58, 26.69], [-2.89, 0.76, 26.69], [-1.72, 4.89, 24.59], [-1.72, 2.41, 24.59], [-0.54, 1.58, 22.5], [-2.89, 0.75, 22.5], [-1.72, 4.9, 20.5], [-1.72, 2.42, 20.5], [-2.89, 3.24, 31.0], [-5.22, 2.41, 31.0], [-4.06, 1.58, 28.84], [-4.06, 4.06, 28.84], [-2.89, 3.24, 26.69], [-5.22, 2.41, 26.69], [-4.06, 1.58, 24.58], [-4.06, 4.06, 24.58], [-2.89, 3.23, 22.5], [-5.22, 2.41, 22.42], [-3.98, 1.64, 20.29], [-3.98, 4.12, 20.26]], "largest_force_eV_per_A": 0.045}, "run_times": ["structure search with the learned potential PET-MAD and D3 (76 atoms): 84 s on 16 vCPUs (AMD EPYC).", "r²SCAN+rVV10 relaxation of a slab in our DFT code, 5 runs (36 to 76 atoms): 76 to 2,074 s each on 16 vCPUs (AMD EPYC, Intel Xeon).", "r²SCAN+rVV10 single point of a slab in our DFT code, 2 runs (76 atoms): 277 to 334 s each on 60 vCPUs (AMD EPYC, Intel Xeon).", "r²SCAN+rVV10 single point of a slab in our DFT code, 3 runs (36 to 40 atoms): 68 to 164 s each on 16 vCPUs (AMD EPYC, Intel Xeon)."]}